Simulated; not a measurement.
{"formula": "SrMg2Ag", "space_group": "Cmcm", "property": "electric field gradients and quadrupole couplings", "method": {"name": "r²SCAN", "program": "dft", "known_error": "In our tests on 74 crystals, 83 quadrupole couplings of various elements lay typically 10% from the measured ones, and within 25% four times in five, though small ones can be far off."}, "notes": ["The gradients are for atoms at rest. Vzz is the tensor's principal value of largest size. A coupling is the size of eQVzz/h, for the isotope's tabulated quadrupole moment Q (Stone, IAEA, INDC(NDS)-0833, 2021)."], "caution": "Some of these results are doubtful; see the notes after them.", "structure": {"cell": {"a": 4.491, "b": 11.345, "c": 8.5}, "sites": [["Sr", "4c", 0, 0.0538, 0.25], ["Mg", "8f", 0, 0.3401, 0.0573], ["Ag", "4c", 0, 0.7712, 0.25]], "relaxed_in": "r²SCAN", "starting_structure": "a calculated one from the Materials Cloud three-dimensional crystals database, as copied in the data set Massive Atomic Diversity"}, "values": {"sites": {"Sr": {"Vzz_1e21_V_per_m2": 3.08, "asymmetry": 0.36, "isotope": "87Sr", "quadrupole_coupling_size_MHz": 22.7, "highest_NQR_line_MHz": 3.75}, "Mg": {"Vzz_1e21_V_per_m2": -0.73, "asymmetry": 0.91, "Vzz_axis": "at 58° to its shortest bond (to Ag)", "isotope": "25Mg", "quadrupole_coupling_size_MHz": 3.5, "highest_NQR_line_MHz": 0.939}, "Ag": {"Vzz_1e21_V_per_m2": 7.96, "asymmetry": 0.67}}}, "ground_state": {"method": "r²SCAN", "program": "dft", "energy_above_hull_meV_per_atom": 0, "magnetic_order": "none"}, "notes_on_the_results": {"notes": ["At Sr and Ag, a coarser mesh of k-points may change the gradient by up to a quarter, or by 0.04 × 10²¹ V/m² where it is small.", "Where the asymmetry is near 1, Vzz's sign and axis say little."]}, "run_times": {"this_property": ["r²SCAN single point with electric field gradients, 2 runs (8 atoms): 9 s (1,920 k-points) and 9 s (864 k-points) on 16 vCPUs (AMD EPYC)."]}}